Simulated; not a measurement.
{"formula": "EuF3", "space_group": "Pnma", "property": "relaxed structure and ground state", "method": {"name": "HSEsol", "program": "dft", "in_general": "The crystal is relaxed with density functional theory in a plane-wave PAW code, using HSEsol, a hybrid of PBEsol with a quarter of exact exchange at short range, with spin. DFT starts from a learned potential's guess (PET-MAD or PET-OMat) where that lies near the starting structure, and from the starting structure too where the guess goes far. A few collinear magnetic orders are tried wherever a moment survives, and the relaxation keeps the starting symmetry unless such an order lowers it. All this is at 0 K, for perfectly ordered crystals, without zero-point energy, spin–orbit coupling, a Hubbard U or long-range dispersion forces. Here r²SCAN relaxes each crystal first and searches its magnetic orders. HSEsol then relaxes it again on a coarser k-mesh, and its energy is corrected to the usual mesh by the change that r²SCAN shows between the two. In HSE06, where we tested it, that leaves an error of about 2 meV per atom in an insulator, and up to 20 in a metal. Where both functionals give a crystal no moments and a gap of over 0.15 eV, and r²SCAN shows that the coarser mesh displaces its structure, that is corrected in the same way.", "caveats": ["HSEsol keeps HSE06's screening length, which HSE06's authors chose partly by its agreement with 13 solids' measured band gaps, and this crystal may have been among them."]}, "notes": ["Eu's 4f electrons are in the valence. Functionals often place such levels poorly, and we haven't tested HSEsol on them."], "caution": "Some of these results are doubtful; see the notes after them.", "values": {"volume_Å3_per_atom": 12.4, "density_g_per_cm3": 7.0, "formation_energy_eV_per_atom": -3.937, "band_gap_eV": 5.06, "least_direct_gap_eV": 5.06, "magnetic_order": "ferromagnetic", "net_spin_moment_μB_per_formula_unit": 6.0, "largest_atomic_spin_moment_μB": 5.88}, "structure": {"cell": {"a": 6.579, "b": 6.957, "c": 4.334}, "sites": [["Eu", "4c", 0.1327, 0.25, 0.0653], ["F", "4c", 0.4817, 0.25, 0.9262], ["F", "8d", 0.1647, 0.5654, 0.8946]], "relaxed_in": "HSEsol", "starting_structure": "a measured one from the Crystallography Open Database", "before_relaxation": {"space_group": "Pnma", "cell": {"a": 6.616, "b": 7.013, "c": 4.392}, "sites": [["Eu", "4c", 0.135, 0.25, 0.063], ["F", "4c", 0.478, 0.25, 0.924], ["F", "8d", 0.171, 0.565, 0.893]]}}, "measured": ["Measured at an unlisted temperature: a = 6.616 Å, b = 7.013 Å and c = 4.392 Å (Journal of Alloys and Compounds 347, 1, 2002; COD 1532444). The relaxed volume is 2.7% smaller. In the measured cell, the relaxed fractional coordinates put every atom within 0.05 Å of its measured place."], "notes_on_the_results": {"notes": ["Relaxed EuF₃: space group Pnma, 16 atoms in the primitive cell, 12.40 Å³ per atom, 7.00 g/cm³", "Neighbours: Eu has 9 F at 2.32 to 2.42 Å. F1 has 3 Eu (1 at 2.35, 1 at 2.37 and 1 at 2.42 Å). F2 has 3 Eu (1 at 2.32, 1 at 2.34 and 1 at 2.35 Å). The shortest Eu–Eu distance is 3.66 Å.", "Formation energy: −3.937 eV per atom, from distorted bcc Eu (space group Cmme, antiferromagnetic in the lowest state that our search found in HSEsol) and F₂ molecules.", "A moment of about 6 μB marks Eu as trivalent, or nearly so. The real trivalent ion has no moment in its ground state, since its orbital moment, which is left out here, cancels its spin. Functionals also tend to put its one empty majority-spin 4f level too low, which can make a gap far too narrow.", "Magnetism: undecided, since HSEsol can't rank its best parallel and opposed orders. The results here are for the one that is ferromagnetic, with a net moment of 6.00 μB per formula unit (μ₀M = 1.410 T). The moments within atomic spheres, whose radii are about 0.4 of each atom's shortest bond and so grow with it, are Eu 5.88 μB. r²SCAN searched the magnetic orders from 13 collinear starts, and its best with opposed spins was then relaxed in HSEsol too. In HSEsol that lies 0.1 meV per Eu above parallel spins, which is too little to rank them. In r²SCAN itself, the best order with opposed spins lies 0.8 meV per Eu above parallel spins.", "This order strains the crystal by up to 0.3% and shifts atoms by up to 0.02 Å, which is averaged out in the structure above. Before that averaging, Eu has 9 F at 2.31 to 2.42 Å.", "r²SCAN had relaxed the crystal to 12.72 Å³ per atom.", "Band gap (HSEsol): 5.06 eV, direct, at a point near k = (0.25, 0.25, 0). Both edges belong to the majority spin. The conduction bands are as low at the zone-boundary point k = (0.5, 0, 0), to within 0.01 eV. On this structure r²SCAN's gap is 0.76 eV, from the zone-boundary point k = (0, 0.5, 0.5) to Γ, and its least direct gap within one spin is 0.80 eV. Here k is in the reciprocal axes of the conventional cell."], "on_the_method": {"caveats": ["A moment of about 6 μB marks Eu as trivalent, or nearly so. The real trivalent ion has no moment in its ground state, since its orbital moment, which is left out here, cancels its spin. Functionals also tend to put its one empty majority-spin 4f level too low, which can make a gap far too narrow."]}}, "run_times": {"this_calculation": ["r²SCAN single point (16 atoms, 48 k-points, spin-polarised): 48 s on 4 vCPUs (AMD EPYC).", "r²SCAN relaxation, 2 runs (16 atoms, 90 k-points, spin-polarised, 7 steps): 45 to 88 s each on 16 vCPUs (AMD EPYC).", "r²SCAN single point, 20 runs (spin-polarised): from 6 s (32 atoms, 36 k-points, light settings) to 53 s (32 atoms, 96 k-points) on 16 vCPUs, summing to 7.2 min.", "r²SCAN single point, 8 runs (16 atoms, spin-polarised, light settings): from 12 s to 22 s (both of those: 60 k-points) on 4 vCPUs (AMD EPYC), summing to 2.2 min.", "r²SCAN relaxation, 4 runs (32 atoms, spin-polarised): from 30 s (48 k-points, 6 steps) to 78 s (90 k-points, 2 steps) on 16 vCPUs, summing to 3.7 min.", "HSEsol single point, 4 runs (32 atoms, 3×3×3 k-mesh, spin-polarised): 9.2 to 20 min each on 32 vCPUs (AMD EPYC), summing to 53 min.", "PBEsol+U single point, 4 runs (32 atoms, 9 k-points, spin-polarised): 10 to 19 s each on 4 vCPUs (AMD EPYC), summing to 56 s.", "PBEsol+U search for the lowest filling of the orbitals, 2 runs (32 atoms, 9 k-points, spin-polarised, light settings): 3.4 min each on 4 vCPUs (AMD EPYC).", "HSEsol relaxation, 2 runs (32 atoms, 3×3×3 k-mesh, spin-polarised, 5 steps): 58 to 82 min each on 32 vCPUs (AMD EPYC).", "r²SCAN single point with band energies, 2 runs (16 atoms, 192 k-points, spin-polarised): 29 s (bands at 20 k-points) and 82 s (bands at 197 k-points) on 16 vCPUs.", "HSEsol single point with band energies (16 atoms, 40 k-points, bands at 1 k-point, spin-polarised): 9.0 min on 16 vCPUs (Intel Xeon).", "Together these used 110 vCPU-hours."]}}